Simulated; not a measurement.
{"title": "SiH₂* → SiH* + H*, bridging neighbouring atoms of two dimers in one row (Ge and Ge) on Ge(001)-2×1, strained by −1.5% in its plane", "sort": "decomposition of an adsorbed fragment", "process": "epitaxy on Ge from the vapour, or its doping, pretreatment or contamination", "equation": "SiH₂* → SiH* + H*", "surface": "Ge(001)-2×1, strained by −1.5% in its plane: rows of dimers, eight to a cell. It is clean but for the reacting site. The site is neighbouring atoms of two dimers in one row (Ge and Ge), which the group bridges. In the equation, * marks a group on the surface.", "series": [{"series": "decomposition of an adsorbed fragment, as the strain changes (reaction: SiH₂* → SiH* + H*; crystal: Ge; face: (001)-2×1; cover of the other sites: none; bridging neighbouring atoms of two dimers in one row (Ge and Ge))", "what_changes": "the strain", "here": "strained by −1.5% in its plane"}, {"series": "decomposition of an adsorbed fragment, as the crystal changes (reaction: SiH₂* → SiH* + H*; face: (001)-2×1; cover of the other sites: none; site: neighbouring atoms of two dimers in one row, bridged; strain: strained by −1.5% in its plane)", "what_changes": "the crystal", "here": "Ge, bridging neighbouring atoms of two dimers in one row (Ge and Ge)"}, {"series": "decomposition of an adsorbed fragment, as the site changes (reaction: SiH₂* → SiH* + H*; crystal: Ge; face: (001)-2×1; cover of the other sites: none; strain: strained by −1.5% in its plane)", "what_changes": "the site", "here": "bridging neighbouring atoms of two dimers in one row (Ge and Ge)"}], "method": {"slab": "The slab has 7 atomic layers, and was built, before its strain, at the bulk's r²SCAN+rVV10 lattice constants. Its lowest two layers are held, as is the underside's ending of H. The top's reconstruction and cover were chosen, and weren't tested against others. For this record DFT relaxed all but the 64 held atoms of the slab's 147 (Ge₁₁₂SiH₃₄), in a periodic cell of 15.76 by 15.76 Å at 90° (2.48 nm²) that is 25 Å high.", "dft": "Plane-wave PAW DFT in our DFT code, with a cutoff of 510 eV (around which the plane waves fade out), the single k-point (0.25, 0.25), Gaussian smearing of 0.02 eV and a dipole correction. Structures were converged on r²SCAN+rVV10's own forces, to 0.03 eV/Å unless a doubt says otherwise, by our optimiser, in which a learned potential only chooses the next point. Each energy is then a single point with a search for lower electronic states, magnetic ones included. The values in HSE06-D3(BJ), rev-vdW-DF2 and RPBE are such single points on r²SCAN+rVV10's structures, and not those methods' own minima or saddles. RPBE has no dispersion term, so can put a state that dispersion binds, as it does a large adsorbed molecule, far too high.", "search": "Paths were searched with the potential PET-MAD (PET-MAD-S 1.6, learned from r²SCAN without spin), with D3(BJ) added. From 4 choices of reacting atoms it relaxed 99 poses with the bonds half made, tried to climb from 5 of them to saddles, and drove the bonds from 10 other starts, and found 12 paths, repeats included. The choices were of these sorts: the group's H moves to a surface Ge atom that is bonded to its site; the group's H moves to a surface Ge atom that is three or more bonds from its site. 4 of the lowest paths were then tried in DFT. The record gives one that runs downhill from the gas if there is one, and otherwise the lowest, preferring those without side reactions. Each saddle has a negative curvature in DFT, and was followed down on both sides. A lower path, or another reaction altogether, may exist.", "zero_point_terms": "They are harmonic, from the vibrations of 8 atoms at and around the reacting bonds, with all the others held. Each is for r²SCAN+rVV10's own states, and needn't suit a method whose value is between others.", "warnings": "The optimiser's points go through the program's interface for dynamics, which can warn of a trajectory's energy whenever the search jumps to an unrelated structure. A real change of electronic state at a given structure shows against its single point, and is then listed as a doubt."}, "known_errors": ["This sort of step missed our check against measurements. Against a barrier that we estimated from the measured lifetime of SiH₃ on Si(001) and an assumed prefactor, with zero-point terms added and the lowest of our mechanisms, r²SCAN+rVV10 was 0.34 eV too low (36% of its size). On the same structures the error was 0.34 eV (37%) in HSE06-D3(BJ), 0.53 eV (56%) in rev-vdW-DF2, 0.40 eV (43%) in RPBE.", "In 94 random steps of this kind, a second search with two to four times the tries found a path more than 0.1 eV lower, or one with no barrier, in 6, where barriers averaged 1.0 eV. Six slower ones hadn't ended, and neither search can find a mechanism that wasn't among its routes.", "On our structures, mostly of non-metals, VASP's single points repeated 133 of r²SCAN+rVV10's barriers to 0.008 eV on average (1% of their mean size), and 159 reaction energies to 0.012 eV (1%). A finer k-mesh moved such values by under 0.01 eV on average (under 1%), and by 0.17 eV at most.", "Energies are electronic ones, extrapolated to no smearing, with no zero-point, thermal or entropy terms and no spin–orbit coupling. They hold for this slab and coverage, and the slab's size wasn't varied for this case."], "reacting_bonds": {"site_and_mechanism": "the group's H moves to a surface Ge atom that is bonded to its site", "bonds_to_form": ["H147–Ge12"], "bonds_to_break": ["Si145–H147"]}, "outcome": "One saddle was found on the path.", "values": [{"quantity": "barrier", "definition": "The energy of the saddle less that of the surface before the step.", "eV": {"r²SCAN+rVV10": 1.15, "HSE06-D3(BJ)": 1.21, "rev-vdW-DF2": 1.09, "RPBE": 1.15}, "agreement": "The slab's 3 methods with dispersion span 0.12 eV, or 10% of r²SCAN+rVV10's value.", "zero_point_term_to_add_eV": {"r²SCAN+rVV10": -0.09}}, {"quantity": "reverse barrier", "definition": "The energy of the saddle less that of the path's end.", "eV": {"r²SCAN+rVV10": 0.72, "HSE06-D3(BJ)": 0.73, "rev-vdW-DF2": 0.62, "RPBE": 0.59}, "agreement": "The slab's 3 methods with dispersion span 0.11 eV, or 15% of r²SCAN+rVV10's value.", "zero_point_term_to_add_eV": {"r²SCAN+rVV10": -0.06}}, {"quantity": "reaction energy", "definition": "The energy of the path's end less that of the surface before the step. It's negative where the step releases energy. The product is the minimum in which this path ends, and may not be the lowest.", "eV": {"r²SCAN+rVV10": 0.43, "HSE06-D3(BJ)": 0.47, "rev-vdW-DF2": 0.47, "RPBE": 0.56}, "agreement": "The slab's 3 methods with dispersion agree on the sign, and span 0.04 eV, or 9% of r²SCAN+rVV10's value. RPBE, without dispersion, has the same sign as r²SCAN+rVV10.", "zero_point_term_to_add_eV": {"r²SCAN+rVV10": -0.03}}, {"quantity": "reaction energy to the lowest product found", "definition": "The same equation's energy, to the lowest product of a separate search over sites and conformers, which a learned potential proposed and DFT relaxed. No path to that product was calculated. This case's series take this value. Its route or site, before it relaxed: the group's H moves to a surface Ge atom that is bonded to its site. In it Ge12 is bonded to H147, Ge28, Ge24 and Ge11; Si145 is bonded to H146, Ge11, Ge15 and Ge27; H147 is bonded to Ge12.", "eV": {"r²SCAN+rVV10": -0.23, "HSE06-D3(BJ)": -0.19, "rev-vdW-DF2": -0.11, "RPBE": -0.03}, "agreement": "The slab's 3 methods with dispersion agree on the sign, and span 0.12 eV, or 52% of r²SCAN+rVV10's value."}], "rate_constants": {"about": "log₁₀ of rates in s⁻¹ over one saddle at one site, by harmonic transition-state theory. Each takes its method's energies, and r²SCAN+rVV10's quantum vibrations of the atoms that the zero-point terms cover, with those under 50 cm⁻¹ raised to that. The spread is that of the methods with dispersion. It isn't the whole error, since tunnelling, other paths, anharmonic motion and the other atoms' entropy are left out. None is given where a barrier is too low for the theory, or from a molecule that the method binds by under 3kT. They haven't been checked against measurements, and aren't rates of growth or etching.", "tables": [{"of": "From the surface before the step over the saddle.", "rates": [{"celsius": 300, "log10_per_second": {"r²SCAN+rVV10": 3.6, "HSE06-D3(BJ)": 3.1, "rev-vdW-DF2": 4.1, "RPBE": 3.6}, "spread_in_decades": 1.0}, {"celsius": 400, "log10_per_second": {"r²SCAN+rVV10": 5.0, "HSE06-D3(BJ)": 4.6, "rev-vdW-DF2": 5.5, "RPBE": 5.0}, "spread_in_decades": 0.9}, {"celsius": 500, "log10_per_second": {"r²SCAN+rVV10": 6.1, "HSE06-D3(BJ)": 5.7, "rev-vdW-DF2": 6.5, "RPBE": 6.1}, "spread_in_decades": 0.8}]}, {"of": "Backwards from the path's end over the saddle.", "rates": [{"celsius": 300, "log10_per_second": {"r²SCAN+rVV10": 6.9, "HSE06-D3(BJ)": 6.7, "rev-vdW-DF2": 7.8, "RPBE": 8.0}, "spread_in_decades": 1.1}, {"celsius": 400, "log10_per_second": {"r²SCAN+rVV10": 7.8, "HSE06-D3(BJ)": 7.7, "rev-vdW-DF2": 8.5, "RPBE": 8.7}, "spread_in_decades": 0.8}, {"celsius": 500, "log10_per_second": {"r²SCAN+rVV10": 8.5, "HSE06-D3(BJ)": 8.3, "rev-vdW-DF2": 9.1, "RPBE": 9.3}, "spread_in_decades": 0.8}]}]}, "states": {"about": "All of these are r²SCAN+rVV10's, unless a key names another method. An atom's number is its place in the cell, and a bonded neighbour is any atom within about 1.3 times the sum of the covalent radii, which at a saddle can be a mere contact. Energies count from the surface before the step, with any arriving gas far away. An imaginary wavenumber is from DFT's curvature along a direction that the optimiser's model gave, so its size is a lower limit. Stiff vibrations are the harmonic ones above 1300 cm⁻¹, of the atoms around the reacting bonds alone. Bader's charges are left out where their basins were doubtful, and on a slab with covalent bonds between like atoms, where their signs can mislead. Löwdin's are on another scale, and are too positive by the electrons that their orbitals miss, as their mean shows. A slab's gap and edges are those of the whole thin slab at its k-points, surface states and underside included, so they aren't the material's own. Those points omit Γ, so they can overstate even the slab's gap, and serve only to compare states. The dipole is the whole cell's, and is positive where its positive end is on top.", "in_order": [{"state": "the surface before the step", "is": "a minimum", "energy_eV": 0.0, "lengths_Å": {"H147–Ge12": 4.78, "Si145–H147": 1.49}, "stiff_vibrations_per_cm": [2149, 2173], "bonded_neighbours_Å": {"Ge12": "Ge28 2.41, Ge24 2.42, Ge11 2.49", "Si145": "H147 1.49, H146 1.49, Ge15 2.45, Ge11 2.46", "H147": "Si145 1.49"}, "loewdin_charges_e": {"Ge12": 0.21, "Si145": 0.38, "H147": -0.06, "mean of all atoms": 0.03}, "gap_eV": {"r²SCAN+rVV10": 0.76, "HSE06-D3(BJ)": 1.12}, "band_edges_from_the_vacuum_eV": {"r²SCAN+rVV10": {"highest_filled": -5.06, "lowest_empty": -4.3}, "HSE06-D3(BJ)": {"highest_filled": -5.16, "lowest_empty": -4.05}}, "dipole_e_Å": -0.05}, {"state": "the path's start", "is": "a minimum", "energy_eV": 0.0, "lengths_Å": {"H147–Ge12": 4.79, "Si145–H147": 1.49}}, {"state": "the saddle", "is": "a saddle", "energy_eV": 1.15, "lengths_Å": {"H147–Ge12": 1.67, "Si145–H147": 2.07}, "angles_deg": {"Si145–H147–Ge12": 103}, "imaginary_wavenumber_per_cm": 547, "stiff_vibrations_per_cm": [1501, 2090], "bonded_neighbours_Å": {"Ge12": "H147 1.67, Ge28 2.44, Ge11 2.51, Ge24 2.54, Si145 2.95", "Si145": "H146 1.50, Ge11 2.36, Ge15 2.54, Ge12 2.95", "H147": "Ge12 1.67"}, "loewdin_charges_e": {"Ge12": 0.1, "Si145": 0.42, "H147": -0.05, "mean of all atoms": 0.03}, "gap_eV": {"r²SCAN+rVV10": 0.7, "HSE06-D3(BJ)": 1.03}, "dipole_e_Å": 0.0}, {"state": "the path's end", "is": "a minimum", "energy_eV": 0.43, "lengths_Å": {"H147–Ge12": 1.54, "Si145–H147": 3.96}, "stiff_vibrations_per_cm": [1992, 2049], "bonded_neighbours_Å": {"Ge12": "H147 1.54, Ge24 2.43, Ge28 2.45, Ge11 2.51", "Si145": "H146 1.52, Ge11 2.44, Ge15 2.48, Ge27 2.79", "H147": "Ge12 1.54"}, "loewdin_charges_e": {"Ge12": 0.1, "Si145": 0.16, "H147": -0.02, "mean of all atoms": 0.03}, "gap_eV": {"r²SCAN+rVV10": 0.76, "HSE06-D3(BJ)": 1.1}, "dipole_e_Å": -0.13}]}, "structures": {"about": "Positions in Å of the reacting groups and the atoms that hold them, with the vacuum along +z. The slab is periodic in its plane, so two bonded atoms may be printed a cell apart. The minima and saddles are r²SCAN+rVV10's.", "the path's start": "Ge11 8.54 8.11 15.45; Ge12 10.98 7.92 14.98; Ge15 8.69 11.60 15.46; Ge24 11.73 5.75 14.23; Ge27 8.05 9.89 13.84; Ge28 11.76 10.04 14.14; Si145 7.81 9.89 16.98; H146 6.32 9.80 16.90; H147 8.20 9.80 18.41", "the saddle": "Ge11 8.45 7.98 15.23; Ge12 10.97 8.07 15.25; Ge15 8.93 11.52 15.46; Ge24 11.68 5.81 14.33; Ge27 8.02 9.90 13.84; Ge28 11.72 10.05 14.05; Si145 9.02 9.47 16.96; H146 9.19 9.20 18.43; H147 10.93 8.69 16.79", "the path's end": "Ge11 8.70 7.90 15.36; Ge12 11.20 7.87 15.37; Ge15 8.75 11.81 15.28; Ge24 11.72 5.80 14.21; Ge27 8.08 9.84 13.93; Ge28 11.78 9.98 14.27; Si145 8.19 9.87 16.72; H146 9.67 9.83 17.09; H147 11.59 7.85 16.86"}, "run_times": ["relaxations with the learned potential PET-MAD and D3(BJ) (147 atoms): 51 s on 8 vCPUs (Intel Xeon).", "r²SCAN+rVV10 relaxation in our DFT code, with the learned potential PET-MAD choosing the steps, 8 runs (147 to 149 atoms): 153 to 1,287 s each on 16 vCPUs (AMD EPYC, Intel Xeon).", "r²SCAN+rVV10 single point in our DFT code, with a search for lower electronic states, 9 runs (147 atoms): 202 to 1,052 s each on 16 vCPUs (AMD EPYC, Intel Xeon).", "search for the step's paths with the learned potential PET-MAD and D3(BJ) (147 atoms): 859 s on 16 vCPUs (AMD EPYC).", "r²SCAN+rVV10 search for saddles and their ends in our DFT code, with the learned potential PET-MAD choosing the steps (147 atoms): 2,799 s on 16 vCPUs (AMD EPYC).", "rev-vdW-DF2 single point in our DFT code, with a search for lower electronic states, 2 runs (147 atoms): 211 to 217 s each on 16 vCPUs (Intel Xeon).", "RPBE single point in our DFT code, with a search for lower electronic states, 2 runs (147 atoms): 192 to 333 s each on 16 vCPUs (AMD EPYC, AMD EPYC 9755).", "a run of our DFT code that needed more memory, 3 runs (147 atoms): 604 to 1,035 s each on 16 vCPUs (AMD EPYC, AMD EPYC 9755).", "HSE06-D3(BJ) single point in our DFT code, with a search for lower electronic states, 2 runs (147 atoms): 1,389 to 1,814 s each on 32 vCPUs (AMD EPYC, AMD EPYC 9755).", "rev-vdW-DF2 single points on 2 structures in our DFT code, with a search for lower electronic states (147 atoms): 764 s on 16 vCPUs (AMD EPYC 9755).", "RPBE single points on 2 structures in our DFT code, with a search for lower electronic states (147 atoms): 612 s on 16 vCPUs (Intel Xeon).", "HSE06-D3(BJ) single points on 2 structures in our DFT code, with a search for lower electronic states (147 atoms): 2,378 s on 32 vCPUs (AMD EPYC).", "r²SCAN+rVV10 force constants by finite differences in our DFT code, 3 runs (147 atoms): 1,033 to 3,117 s each on 16 vCPUs (AMD EPYC, AMD EPYC 9755, Intel Xeon).", "search for the lowest product with the learned potential PET-MAD and D3(BJ) (147 atoms): 333 s on 16 vCPUs (Intel Xeon)."]}